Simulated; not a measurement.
{"formula": "Rb2CrU2Se6", "space_group": "C2/m", "property": "magnetic ground state among collinear orders", "method": {"name": "r²SCAN+rVV10", "program": "dft", "known_error": "On compounds of Ce, Yb and the actinides in our tests, it told rightly whether a magnet has a net moment or is an antiferromagnet in 29 of 41, and gave moments to 30 of 43 that have no magnetic order. Its competing phases and elements may have used any of our builds. Put on one zero, their energies agreed within 0.13 meV per atom in nine of ten, but about one magnetic run in fifty ended in another state."}, "notes": ["The moments are spins alone, and a site's is that within a sphere whose radius is about 0.4 of its atom's shortest bond.", "A label such as Se1 counts that element's sites, in the structure's order.", "The values with spin–orbit coupling rest on a further run, with no atom moved and the spins started along c. All the others leave it out. A small change in an actinide's spin doesn't show that the coupling matters little.", "A partly filled 5f shell has several states in r²SCAN, and a calculation can end in one that is up to 0.1 eV per atom above the lowest, with another gap and another ranking of the magnetic orders.", "The moments on uranium are the spins alone, without the orbital moment, which opposes the spin and is usually as large or larger. The real moments on uranium, and their order, may be quite different, or they may vanish.", "The fillings of the 5f orbitals in these states weren't compared, so some of the difference between them may not be a coupling of the spins.", "r²SCAN puts the filled 5f levels of uranium too high and the empty ones too low, so the real gap may be much wider than r²SCAN's.", "The ground state's two gaps alone don't show whether spin–orbit coupling has inverted the bands."], "caution": "Some of these results are doubtful; see the notes after them.", "structure": {"cell": {"a": 7.124, "b": 12.028, "c": 8.406, "beta": 107}, "sites": [["Rb", "4g", 0, 0.1727, 0], ["Cr", "2c", 0, 0, 0.5], ["U", "4h", 0, 0.3326, 0.5], ["Se", "4i", 0.2418, 0, 0.3133], ["Se", "8j", 0.2208, 0.1538, 0.6904]], "relaxed_in": "r²SCAN+rVV10", "starting_structure": "a calculated one from the Alexandria database"}, "values": {"magnetic_order": "ferromagnetic", "kind_of_order_is_decided_in_this_method": true, "net_moment_μB_per_formula_unit": 8.0, "magnetisation_T": 0.27, "site_moments_μB": {"Cr": 3.15, "U": 2.3, "Se1": -0.08, "Se2": -0.08}, "with_spin_orbit": {"sizes_of_spin_moments_μB": {"Cr": 3.18, "U": 2.14}, "net_spin_moment_μB_per_formula_unit": 7.77}, "without_it_on_the_same_k_points": {"sizes_of_spin_moments_μB": {"Cr": 3.15, "U": 2.3}, "net_spin_moment_μB_per_formula_unit": 8.0}, "list_of_orders": [{"order": "parallel spins", "energy_meV_per_magnetic_atom": 0}, {"order": "spins opposed in none of the Cr–U pairs at 4.00 Å, none of the U–U pairs at 4.03 Å, half at 4.08 Å and all at 8.35 Å", "energy_meV_per_magnetic_atom": 3.3}, {"order": "spins opposed in none of the Cr–U pairs at 4.00 Å, all of the U–U pairs at 4.03 Å, half at 4.08 Å and half at 8.35 Å", "energy_meV_per_magnetic_atom": 8.0}, {"order": "spins opposed in all of the Cr–U pairs at 4.00 Å, all of the U–U pairs at 4.03 Å, half at 4.08 Å and half at 8.35 Å", "energy_meV_per_magnetic_atom": 33}, {"order": "Cr opposed to U (spins opposed in all of the Cr–U pairs at 4.00 Å, none of the U–U pairs at 4.03 Å, none at 4.08 Å and none at 8.35 Å)", "energy_meV_per_magnetic_atom": 47}]}, "ground_state": {"method": "r²SCAN+rVV10", "program": "dft", "energy_above_hull_meV_per_atom": 48}, "notes_on_the_results": {"notes": ["By their coarse meshes of k-points, the list's energies can be several meV off.", "This is the lowest state found from 11 collinear starts. The list's distances and energies, per Cr or U atom, are from rougher runs with fewer k-points, on the structure relaxed from parallel spins. With the two compared states relaxed and with the full k-points, the best other state of short period (spins opposed in none of the Cr–U pairs at 4.00 Å, all of U–U at 4.03 Å, half at 4.08 Å and half at 8.35 Å) lies 21 meV per Cr or U atom higher. An order that turns over less often, as with two layers up and two down, or unevenly, as with one spin in four, lies closer to parallel spins, at +15.6 meV per Cr or U atom with the full k-points, but isn't counted as the best other state. The list leaves out further states, from +10.5 up."]}}